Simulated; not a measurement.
{"material": "amorphous Ti₄₈La₃₅Hf₁₇ oxide", "nominal_atomic_percent": {"Hf": 6.02, "La": 12.39, "O": 64.6, "Ti": 16.99}, "how_its_cells_were_made": "The learned potential PET-MAD-S 1.6 cooled 6 melts of about 99 atoms (starting temperature 3800 to 4200 K) at 84 to 91 K/ps, with its pressure corrected to DFT's, to 45% of their starting temperature, and then to 300 K in a few ps. VASP, in r²SCAN+rVV10 without spin, then relaxed each glass's atoms and volume at 0 K. Springs kept the hot anions from pairing. So fast a quench leaves more disorder than a real glass has, and the composition may really crystallise or unmix.", "cells": 6, "density": {"method": "The volume that VASP's r²SCAN+rVV10 gave after the learned potential's quench.", "known_error": "It was 4% from the measured density (root mean square) in 45 oxide glasses and dense films.", "g_per_cm3": 5.87}, "thermal_conductivity": {"method": "Calculated by the harmonic theory of Allen and Feldman, in r²SCAN+rVV10 without spin, by our plane-wave PAW DFT code. That relaxed each cell's atoms again at its volume, to 0.003 eV/Å, and found its force constants by perturbation theory, at 500 eV and Γ. They were interpolated to 4×4×4 wavevectors, with the long-ranged forces of the Born charges. A mode's diffusivity sums its couplings to the others by the heat flux, and we gave that sum's delta function a Gaussian's standard deviation of 1 to 1.1 meV, which is four spacings of the lower half of the modes. The modes have Bose–Einstein statistics, and the structure is frozen at every temperature. Anharmonicity, the long free paths of sound waves, any electrons' heat and a film's interfaces are left out.", "known_error": "It usually reads low, and it failed its check on films. For about 55 bulk oxide glasses at room temperature, it gave a median 0.8 of the measured value, and 0.65 to 1.1 for eight in ten. About a quarter of those were measured as diffusivities, which we multiplied by our own heat capacities. For 19 oxide and nitride films the median was 0.8 too, but that range was 0.5 to 1.6, and it predicted the changes between one laboratory's films no better than assuming none. In–Zn and In–Ga–Zn oxides read 0.45 to 0.75, and no oxide of Hf or Zr could be checked. Other temperatures are nearly unchecked, and the cold values can be much lower still, as Si₃N₄'s was at 100 K.", "numerical_tests": "In tests on three to fourteen oxide cells each, other k-points, a higher cutoff or HSE06 moved the value at 300 K by under 2%. Twice the atoms moved Al₂O₃'s by 2%, and SiO₂'s by −1 ± 8%. VASP's force constants, with our own sum, agreed within 3% in two cells.", "at_300_k_w_per_m_k": 0.818, "its_standard_error_over_the_cells": 0.02, "by_cell_at_300_k_w_per_m_k": {"1": 0.885, "2": 0.806, "3": 0.786, "4": 0.79, "5": 0.836, "6": 0.802}, "thermal_diffusivity_at_300_k_mm2_per_s": 0.339, "by_temperature_w_per_m_k": {"100 K": 0.393, "150 K": 0.551, "200 K": 0.669, "250 K": 0.756, "300 K": 0.818, "400 K": 0.896, "500 K": 0.939, "600 K": 0.965}}, "minimum_thermal_conductivity": {"method": "Cahill and Pohl's formula, for comparison, with the speeds of sound from Voigt's averages of VASP's r²SCAN+rVV10 elastic constants. For those a learned potential proposed how the ions follow a strain.", "known_error": "For about 75 oxides and nitrides, the value at 300 K was a median 1.0 times the measured one, and 0.7 to 1.6 for eight in ten. Such cells' Young's moduli average about a fifth under the measured ones, so the speeds are probably a tenth low.", "longitudinal_and_transverse_speeds_km_per_s": [5.06, 2.62], "at_300_k_w_per_m_k": 0.92, "at_high_temperature_w_per_m_k": 1.0}, "thermodynamics": {"method": "Our harmonic sums over the same r²SCAN+rVV10 modes of our DFT code, at constant volume.", "known_error": "They weren't checked against measurements. They leave out anharmonicity, expansion, the glass transition and the configurational entropy.", "heat_capacity_j_per_g_k": {"100 K": 0.174, "150 K": 0.26, "200 K": 0.327, "250 K": 0.375, "300 K": 0.411, "400 K": 0.456, "500 K": 0.481, "600 K": 0.497}, "vibrational_entropy_at_300_k_j_per_k_and_mole_of_atoms": 20.6, "zero_point_energy_mev_per_atom": 66.3}, "vibrations": {"method": "Our sums over the same harmonic r²SCAN+rVV10 modes and Allen–Feldman diffusivities of our DFT code, with the cells pooled. A participation ratio is 1 where all atoms share a mode's energy equally.", "known_error": "They weren't checked against measurements. In four cells of various glasses, VASP's wavenumbers agreed within about 5 cm⁻¹ (root mean square). So small a cell describes the lowest band poorly, and overstates a localised mode's participation ratio.", "columns": ["per cent of the modes", "their mean diffusivity in mm²/s", "per cent of the conductivity at 300 K", "their mean participation ratio at Γ", "per cent of the infrared intensity at Γ, by the Born charges of every cell"], "by_wavenumber_per_cm": {"0 to 50": [2.1, 0.742, 6.0, 0.15, 0.2], "50 to 100": [8.1, 0.471, 14.5, 0.2, 1.4], "100 to 150": [9.7, 0.371, 13.5, 0.27, 2.9], "150 to 200": [8.4, 0.31, 9.5, 0.39, 5.9], "200 to 250": [8.8, 0.302, 9.3, 0.43, 6.7], "250 to 300": [8.2, 0.304, 8.4, 0.42, 7.1], "300 to 350": [8.1, 0.298, 7.7, 0.41, 10.0], "350 to 400": [7.5, 0.298, 6.7, 0.38, 11.5], "400 to 450": [7.0, 0.3, 5.8, 0.37, 9.8], "450 to 500": [6.4, 0.287, 4.7, 0.33, 9.2], "500 to 550": [5.7, 0.292, 3.9, 0.29, 9.6], "550 to 600": [4.9, 0.317, 3.3, 0.29, 7.1], "600 to 650": [3.9, 0.328, 2.4, 0.29, 6.0], "650 to 700": [3.0, 0.345, 1.8, 0.29, 5.4], "700 to 750": [3.0, 0.296, 1.3, 0.25, 3.3], "750 to 800": [3.0, 0.241, 1.0, 0.2, 2.2], "800 to 850": [1.8, 0.176, 0.4, 0.11, 1.2], "850 to 900": [0.3, 0.064, 0.0, 0.06, 0.2], "900 to 950": [0.1, 0.114, 0.0, 0.02, 0.3]}}, "dielectric_response": {"method": "Perturbation theory in r²SCAN+rVV10 by our DFT code, on a shifted 2×2×2 mesh, with the ions' part from the harmonic modes at Γ. One soft mode can dominate that part in a cell, so these are medians over every cell.", "known_error": "These weren't themselves checked against measurements. In 356 oxide cells both constants were a median 2% above those of a method in VASP, whose static constant erred by about 25% against measured oxides. That one was 1.6 to 1.8 times too high for five of nine films with much La or Zr, and only 0.4 to 0.6 of the four highest measured constants, those of Nb₂O₅, SrTa₂O₆, LaLuO₃ and a bismuth borate.", "electronic_dielectric_constant": 4.66, "static_dielectric_constant": 25.1, "mean_born_charges_e": {"Hf": 4.98, "La": 4.38, "O": -2.52, "Ti": 4.64}}, "run_times": ["r²SCAN+rVV10 relaxation, perturbation theory with a field and Allen–Feldman sums in our DFT code, 6 runs (96 to 104 atoms): 603 to 827 s each on 16 vCPUs (AMD EPYC)."]}